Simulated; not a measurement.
{"formula": "K2NaTlP2", "space_group": "Ibam", "property": "effective masses", "method": {"name": "r²SCAN+rVV10 without spin–orbit coupling or phonons, as the bare bands' conductivity masses, averaged over each edge's carriers at 300 K", "program": "The DFT code and BoltzTraP2 26.3.1", "known_error": "In our tests against HSE06 with spin–orbit coupling, r²SCAN's mean masses were 8% off for the electrons of 12 semiconductors and 13% off for the holes of nine, which were mostly too light."}, "notes": ["A carrier's mass is the harmonic mean over directions.", "The distance to the next band is the least at one k-point, among the states within 0.1 eV of the edge.", "Coordinates of k are in the reciprocal axes of the conventional cell.", "The remaining notes are on the crystal's structure and ground state.", "Without spin–orbit coupling, a narrow gap in r²SCAN+rVV10 of a compound of Sb, Te, Hg or Tl can be too wide as well as too narrow."], "caution": "Some of these results are doubtful; see the notes after them.", "values": {"electron_mass_mₑ": 0.97, "electron_masses_by_direction_mₑ": {"along a": 0.57, "along b": 1.3, "along c": 1.7}, "electron_density_of_states_mass_mₑ": 1.1, "effective_density_of_conduction_states_at_300_K_per_cm3": 3.1e+19, "conduction_bottom_at": "zone-boundary point k = (0, 1, 0)", "distance_to_the_next_conduction_band_eV": 0.13, "hole_mass_mₑ": 1.1, "hole_masses_by_direction_mₑ": {"along a": 0.56, "along c": 1.0, "along b": 48}, "hole_density_of_states_mass_mₑ": 2.2, "effective_density_of_valence_states_at_300_K_per_cm3": 8.1e+19, "valence_top_at": "zone-boundary point k = (0, 1, 0)", "distance_to_the_next_valence_band_eV": 0.12}, "structure": {"cell": {"a": 6.574, "b": 14.949, "c": 6.725}, "sites": [["K", "8j", 0.2424, 0.1752, 0], ["Na", "4a", 0, 0, 0.25], ["Tl", "4b", 0.5, 0, 0.25], ["P", "8j", 0.2239, 0.3975, 0]], "relaxed_in": "r²SCAN+rVV10", "starting_structure": "a calculated one from the Alexandria database"}, "ground_state": {"method": "r²SCAN+rVV10", "program": "dft", "energy_above_hull_meV_per_atom": 29, "magnetic_order": "none"}, "notes_on_the_results": {"notes": ["HSE06 puts the conduction bottom at Γ, so the electrons' masses may differ from these.", "HSE06 puts the valence top at Γ, so the holes' masses may differ from these."]}, "run_times": {"this_property": ["r²SCAN+rVV10 single point with band energies, 6 runs (12 atoms, 75 k-points): from 6 s (bands at 34 k-points) to 23 s (bands at 320 k-points) on 16 vCPUs (Intel Xeon), summing to 1.7 min.", "BoltzTraP2, band interpolation and Boltzmann transport (12 atoms, 5 bands, 637 irreducible k-points): 12 s on 4 vCPUs (Intel Xeon).", "Together these used 28 vCPU-minutes."]}}